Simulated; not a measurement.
{"formula": "TiTa2B2", "space_group": "P4/mbm", "property": "electric field gradients and quadrupole couplings", "method": {"name": "r²SCAN", "program": "dft", "known_error": "In our tests on 74 crystals, 83 quadrupole couplings of various elements lay typically 10% from the measured ones, and within 25% four times in five, though small ones can be far off."}, "notes": ["The gradients are for atoms at rest. Vzz is the tensor's principal value of largest size. A coupling is the size of eQVzz/h, for the isotope's tabulated quadrupole moment Q (Stone, IAEA, INDC(NDS)-0833, 2021).", "Spin–orbit coupling is left out, which can move the gradients at and beside Ta. In our tests it moved some heavy elements' by next to nothing, and Bi's in Bi₂Se₃ by over half."], "caution": "Some of these results are doubtful; see the notes after them.", "values": {"sites": {"Ti": {"Vzz_1e21_V_per_m2": 1.72, "asymmetry": 0.0, "isotope": "49Ti", "quadrupole_coupling_size_MHz": 10.2, "highest_NQR_line_MHz": 2.2}, "Ta": {"Vzz_1e21_V_per_m2": 8.21, "asymmetry": 0.66, "isotope": "181Ta", "quadrupole_coupling_size_MHz": 629, "highest_NQR_line_MHz": 129}, "B": {"Vzz_1e21_V_per_m2": 0.14, "asymmetry": 0.22, "Vzz_axis": "at right angles to c (towards a neighbouring B)", "isotope": "11B", "quadrupole_coupling_size_MHz": 0.133, "highest_NQR_line_MHz": 0.067}}}, "structure": {"cell": {"a": 6.112, "c": 3.253}, "sites": [["Ti", "2a", 0, 0, 0], ["Ta", "4h", 0.1786, 0.6786, 0.5], ["B", "4g", 0.3925, 0.8925, 0]], "relaxed_in": "r²SCAN", "starting_structure": "a calculated one from the Open Quantum Materials Database"}, "ground_state": {"method": "r²SCAN", "program": "dft", "energy_above_hull_meV_per_atom": 2, "magnetic_order": "none"}, "notes_on_the_results": {"notes": ["By Löwdin's projections, B's p orbital along the axis of Vzz holds 0.88 electrons, and the two across it 0.94 each on average. These counts move charge from anions to cations, so they compare only between sites with like neighbours, and to about 0.03 electron. In our tests an imbalance of under 0.2 electron followed the gradient poorly.", "At Ti and Ta, a coarser mesh of k-points may change the gradient by up to a quarter, or by 0.04 × 10²¹ V/m² where it is small."]}, "run_times": {"this_property": ["r²SCAN single point with electric field gradients (10 atoms, 3,200 k-points): 11 s on 16 vCPUs (AMD EPYC).", "r²SCAN single point with electric field gradients (10 atoms, 1,536 k-points): 19 s on 4 vCPUs (AMD EPYC).", "r²SCAN single point (10 atoms, 704 k-points): 17 s on 4 vCPUs (AMD EPYC).", "Together these used 5.3 vCPU-minutes."]}}